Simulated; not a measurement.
{"formula": "Ba5In2Al2IrO13Cl", "space_group": "P6_3/mmc", "property": "surface energy and band edges", "of": {"face": "(0 0 0 1)", "termination": "half a plane of BaOCl, with Al at 1.72 Å beneath it as cut"}, "method": {"name": "r²SCAN on a slab, with HSE06 for the band edges that are marked so", "program": "dft", "known_error": "Magnets with a gap are untested, and on ten faces of other crystals ionisation energies were on average 0.8 eV too low in r²SCAN and 0.4 eV off in HSE06, and up to 1.7 and 1.1 too low."}, "notes": ["The cut parts groups that share a corner in the crystal, and leaves the bridging O on only one of them. Such a face may bond again in a way that wasn't found, and lie much lower.", "The slab was started in the crystal's magnetic order, and no other was tried at the face.", "The moments are sizes, for each element's outermost atoms, however deep those lie. Each is within a sphere whose radius is about 0.4 of its atom's shortest bond, so a change in that bond at the face changes the value by that alone.", "The cut leaves half of one plane on each side, and a face that ends in a whole plane can have very different values.", "The cut breaks 13.4 Ba–O (2.97 to 3.39 Å), 10.0 Ba–Cl (3.01 to 3.39 Å) and 3.3 Al–O (1.72 Å) bonds per nm², for the two new faces together.", "The slab's atoms weren't shaken in DFT, so any distortion that orders the orbitals at the face may have been missed. In our tests with a U on six faces whose ions have a choice of orbitals, shaking lowered two surface energies, by 12 and 23%.", "The slab is bare and stoichiometric. A learned potential (PET-OMat) chose its cut and starting positions, from which r²SCAN relaxed it, with its middle held. A reconstruction may have been missed.", "The remaining notes are on the crystal's structure and ground state.", "With spin–orbit coupling a gap in r²SCAN is usually too narrow, so it needn't be nearer the real one than the gap without.", "The magnetic orders were compared without spin–orbit coupling, which is strong on Ir, and can change which is lowest.", "r²SCAN can choose the wrong magnetic order, or give one to a crystal that really has none."], "caution": "Some of these results are doubtful; see the notes after them.", "structure": {"cell": {"a": 5.874, "c": 25.231}, "sites": [["Ba", "2b", 0, 0, 0.25], ["Ba", "4f", "1/3", "2/3", 0.0399], ["Ba", "4f", "1/3", "2/3", 0.6307], ["In", "4e", 0, 0, 0.1122], ["Al", "4f", "1/3", "2/3", 0.1817], ["Ir", "2a", 0, 0, 0], ["O", "2c", "1/3", "2/3", 0.25], ["O", "12k", 0.1548, 0.3096, 0.5474], ["O", "12k", 0.1734, 0.3468, 0.1551], ["Cl", "2d", "1/3", "2/3", 0.75]], "relaxed_in": "r²SCAN", "starting_structure": "a measured one from the Crystallography Open Database", "slab": {"atoms": 192, "thickness_A": 50.5, "surface_cell": {"a": 5.87, "b": 10.17, "gamma": 90.0}}}, "values": {"surface_energy_J_per_m2": 1.04, "ionisation_energy_eV": 4.78, "electron_affinity_eV": 4.22, "ionisation_energy_hse06_eV": 5.72, "electron_affinity_hse06_eV": 3.99, "gap_at_face_eV": 0.56, "tensile_surface_stress_averaged_over_directions_N_per_m": 0.6, "outer_atoms_move_out_from_slab_middle_A": {"Ba": -0.24, "O": -0.31, "Cl": 0.34}, "moment_within_spheres_of_topmost_atoms_μB": {"Ir": 0.8}, "their_moment_within_spheres_in_the_crystal_μB": {"Ir": 0.83}}, "ground_state": {"method": "r²SCAN", "program": "dft", "energy_above_hull_meV_per_atom": 0, "magnetic_order": "antiferromagnetic"}, "notes_on_the_results": {"notes": ["Relaxing moves Cl atoms by up to 3.7 Å, so the values are of a face that has rearranged, and may no longer end as it was cut.", "The values leave out spin–orbit coupling, which takes the crystal's gap from 0.56 to 0.32 eV, and can move both band edges.", "Another cut of this face, which the learned potential puts about as low or lower, wasn't calculated to the end or failed a check.", "The remaining notes are on the crystal's structure and ground state.", "The ground state's band edges weren't searched for again with spin–orbit coupling, so its gap with that may be too wide.", "Without a U, the gap in r²SCAN of a compound with moments on an open d shell can be several times too narrow.", "By the formula's charges, its Ir has four 5d electrons, and in an octahedron spin–orbit coupling usually leaves such an ion with no moment (J = 0). So the real crystal may well have no moments on Ir, and no order of them. In our tests K₂OsBr₆ and Ba₂YIrO₆ kept their moments even with the coupling, though both are really non-magnetic (Warzanowski et al., doi:10.1103/PhysRevB.108.125120, 2023; and Hammerath et al., arXiv:1707.06027, 2017)."]}, "run_times": {"this_property": ["The learned potential PET-OMat, first guess at the structure, which DFT may not use (96 atoms): 11 s on 4 vCPUs (Intel Xeon).", "The learned potential PET-OMat, screening and relaxations of candidate slabs, 5 runs: from 20 s (at most 96 atoms) to 28 min (at most 200 atoms, 4 faces) on 16 vCPUs, summing to 52 min.", "r²SCAN relaxation in a fixed cell, 3 runs (spin-polarised, cell with vacuum): from 8.2 min (192 atoms, 3 k-points, 6 steps) to 12 min (192 atoms, 4 k-points, 11 steps) on 16 vCPUs, summing to 30 min.", "r²SCAN relaxation in a fixed cell, 3 runs (spin-polarised, cell with vacuum): from 9.3 min (288 atoms, 3 k-points, 8 steps) to 24 min (288 atoms, 4 k-points, 11 steps) on 32 vCPUs, summing to 46 min.", "r²SCAN single point, 11 runs (spin-polarised): from 74 s (96 atoms, 6 k-points, cell with vacuum) to 27 min (192 atoms, 10 k-points, cell with vacuum) on 16 vCPUs, summing to 89 min.", "r²SCAN single point, 2 runs (spin-polarised, cell with vacuum): 20 min (288 atoms, 10 k-points) and 61 min (192 atoms, 60 k-points) on 32 vCPUs (Intel Xeon).", "r²SCAN single point with band energies, 4 runs (spin-polarised): from 31 s (96 atoms, 6 k-points, bands at 1 k-point) to 32 min (288 atoms, 6 k-points, bands at 9 k-points, cell with vacuum) on 16 vCPUs, summing to 48 min.", "r²SCAN single point with band energies (288 atoms, 10 k-points, bands at 14 k-points, spin-polarised, cell with vacuum): 39 min on 32 vCPUs (Intel Xeon).", "HSE06 single point with band energies (96 atoms, 6 k-points, bands at 3 k-points, spin-polarised): 4.3 min on 32 vCPUs (AMD EPYC).", "HSE06 single point (96 atoms, 6 k-points, spin-polarised, cell with vacuum): 16 min on 16 vCPUs (Intel Xeon).", "Together these used 154 vCPU-hours.", "These runs were for 4 cuts of its faces together."]}}